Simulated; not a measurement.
{"material": "amorphous Si₇₈B₁₂Al₁₀ oxide", "nominal_atomic_percent": {"Al": 3.46, "B": 4.15, "O": 65.4, "Si": 26.99}, "how_its_cells_were_made": "The learned potential PET-MAD-S 1.6 cooled 6 melts of about 101 atoms (starting temperature 4400 to 4500 K) at 120 K/ps, with its pressure corrected to DFT's, to 45% of their starting temperature, and then to 300 K in a few ps. VASP, in r²SCAN+rVV10 without spin, then relaxed each glass's atoms and volume at 0 K. Springs kept the hot anions from pairing. So fast a quench leaves more disorder than a real glass has, and the composition may really crystallise or unmix.", "cell": "Number 3 of 6. One cell's values scatter about the glass's.", "atoms_in_the_cell": {"Al": 4, "B": 4, "O": 66, "Si": 27}, "structure": {"method": "A learned potential's quench, last relaxed in r²SCAN+rVV10 by our DFT code.", "cubic_cell_side_angstrom": 11.286, "positions_angstrom": {"Al": [[0.47, 10.53, 1.63], [8.67, 7.43, 8.51], [2.54, 0.8, 11.1], [0.12, 5.65, 4.92]], "B": [[10.33, 5.57, 9.62], [6.93, 2.98, 10.9], [11.1, 4.43, 0.44], [2.83, 6.58, 4.26]], "O": [[6.64, 0.37, 8.03], [2.37, 7.93, 9.6], [7.43, 8.69, 8.65], [6.31, 3.1, 0.83], [3.41, 3.02, 5.18], [6.43, 7.84, 2.46], [1.26, 0.91, 1.1], [10.71, 9.51, 6.34], [10.43, 5.02, 3.68], [4.04, 0.55, 0.59], [10.96, 2.02, 2.79], [8.47, 11.16, 10.07], [1.66, 9.1, 4.84], [10.77, 10.29, 3.04], [5.79, 10.7, 10.19], [6.85, 1.85, 10.18], [0.79, 3.57, 0.92], [8.65, 3.2, 2.76], [2.27, 2.48, 2.92], [9.96, 4.7, 1.11], [1.89, 9.69, 2.14], [4.9, 4.83, 6.54], [5.96, 10.24, 1.39], [4.97, 7.87, 9.44], [1.04, 7.69, 7.19], [2.24, 10.83, 9.95], [10.71, 1.18, 9.84], [1.83, 5.85, 4.77], [4.07, 6.68, 4.89], [5.12, 10.88, 6.01], [4.14, 0.77, 3.92], [7.05, 6.44, 0.25], [2.63, 7.37, 3.15], [4.86, 3.03, 3.02], [3.93, 9.52, 3.89], [8.19, 5.85, 2.62], [1.2, 0.6, 7.82], [3.19, 3.31, 7.75], [10.83, 7.45, 5.09], [8.81, 9.36, 4.65], [7.6, 4.07, 10.36], [9.85, 6.83, 9.62], [3.96, 9.23, 0.12], [11.22, 4.63, 6.31], [5.68, 5.33, 2.18], [0.78, 3.18, 8.57], [7.15, 6.3, 8.91], [8.79, 0.62, 3.41], [2.53, 2.22, 10.13], [5.77, 7.33, 6.92], [3.66, 6.65, 0.14], [10.66, 10.47, 0.26], [11.23, 5.02, 10.5], [8.89, 7.52, 6.79], [10.29, 2.26, 7.4], [2.64, 4.81, 9.82], [3.36, 6.85, 7.43], [3.85, 4.08, 0.82], [8.31, 9.63, 2.21], [9.29, 1.38, 0.85], [9.91, 4.73, 8.57], [2.66, 9.58, 7.61], [6.33, 10.23, 3.86], [3.9, 0.52, 8.09], [5.35, 2.2, 6.72], [5.23, 5.04, 10.1]], "Si": [[5.27, 0.65, 7.22], [9.37, 1.79, 2.45], [4.52, 6.4, 6.4], [2.4, 8.01, 7.99], [5.2, 3.87, 1.71], [9.57, 8.48, 5.74], [2.38, 3.39, 9.11], [10.77, 3.83, 7.57], [3.8, 5.14, 10.89], [6.78, 5.46, 10.28], [4.9, 10.54, 0.25], [6.74, 9.43, 2.5], [3.72, 7.96, 10.49], [4.23, 3.35, 6.53], [6.85, 6.39, 1.89], [9.77, 0.35, 10.93], [2.51, 8.96, 3.41], [4.89, 10.7, 4.42], [6.98, 0.34, 9.62], [0.63, 8.52, 5.87], [9.32, 4.7, 2.6], [1.0, 2.32, 1.95], [3.65, 2.29, 3.75], [0.08, 1.57, 8.44], [2.51, 11.02, 8.39], [9.22, 10.32, 3.36], [6.2, 7.69, 8.44]]}}, "density": {"method": "The volume that VASP's r²SCAN+rVV10 gave after the learned potential's quench.", "known_error": "It was 4% from the measured density (root mean square) in 45 oxide glasses and dense films.", "g_per_cm3": 2.27}, "thermal_conductivity": {"method": "Calculated by the harmonic theory of Allen and Feldman, in r²SCAN+rVV10 without spin, by our plane-wave PAW DFT code. That relaxed the cell's atoms again at its volume, to 0.003 eV/Å, and found its force constants by perturbation theory, at 500 eV and Γ. They were interpolated to 4×4×4 wavevectors, with the long-ranged forces of the Born charges. A mode's diffusivity sums its couplings to the others by the heat flux, and we gave that sum's delta function a Gaussian's standard deviation of 1.5 meV, which is four spacings of the lower half of the modes. The modes have Bose–Einstein statistics, and the structure is frozen at every temperature. Anharmonicity, the long free paths of sound waves, any electrons' heat and a film's interfaces are left out.", "known_error": "It usually reads low, and it failed its check on films. For about 55 bulk oxide glasses at room temperature, it gave a median 0.8 of the measured value, and 0.65 to 1.1 for eight in ten. About a quarter of those were measured as diffusivities, which we multiplied by our own heat capacities. For 19 oxide and nitride films the median was 0.8 too, but that range was 0.5 to 1.6, and it predicted the changes between one laboratory's films no better than assuming none. In–Zn and In–Ga–Zn oxides read 0.45 to 0.75, and no oxide of Hf or Zr could be checked. Other temperatures are nearly unchecked, and the cold values can be much lower still, as Si₃N₄'s was at 100 K.", "at_300_k_w_per_m_k": 0.858, "along_x_y_and_z_at_300_k_w_per_m_k": [0.811, 0.89, 0.873], "by_temperature_w_per_m_k": {"100 K": 0.419, "150 K": 0.588, "200 K": 0.707, "250 K": 0.794, "300 K": 0.858, "400 K": 0.946, "500 K": 1.0, "600 K": 1.04}}, "dielectric_response": {"method": "Perturbation theory in r²SCAN+rVV10 by our DFT code, on a shifted 2×2×2 mesh, with the ions' part from the harmonic modes at Γ. One soft mode can dominate that part in a cell.", "known_error": "These weren't themselves checked against measurements. In 356 oxide cells both constants were a median 2% above those of a method in VASP, whose static constant erred by about 25% against measured oxides. That one was 1.6 to 1.8 times too high for five of nine films with much La or Zr, and only 0.4 to 0.6 of the four highest measured constants, those of Nb₂O₅, SrTa₂O₆, LaLuO₃ and a bismuth borate.", "electronic_dielectric_constant": 2.2, "static_dielectric_constant": 4.04, "mean_born_charges_e": {"Al": 2.69, "B": 2.16, "O": -1.59, "Si": 3.17}}, "run_times": ["r²SCAN+rVV10 relaxation, perturbation theory with a field and Allen–Feldman sums in our DFT code (101 atoms): 529 s on 16 vCPUs (AMD EPYC)."]}